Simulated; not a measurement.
{"formula": "Dy2S3", "space_group": "Pnma", "property": "relaxed structure and ground state", "method": {"name": "PBE+D3", "program": "our DFT code", "in_general": "The crystal is relaxed with density functional theory in our DFT code, a plane-wave PAW code, using PBE+D3, with spin. That is PBE, a GGA functional, with the D3(BJ) correction for dispersion forces. DFT starts from a learned potential's guess (PET-MAD or PET-OMat) where that lies near the starting structure, and from the starting structure too where the guess goes far. A few collinear magnetic orders are tried wherever a moment survives, and the relaxation keeps the starting symmetry unless such an order lowers it. All this is at 0 K, for perfectly ordered crystals, without zero-point energy, spin–orbit coupling or a Hubbard U.", "caveats": ["Holding 4f in the core can leave false steps in formation energy against La and Lu, which keep it in the valence. We haven't measured them in PBE+D3. A frozen 4f shell overstates the lanthanides' contraction. In our r²SCAN tests against measured cells, insulators' volumes were typically 2% too large with Pr or Nd and 1 to 2% too small with Dy to Tm, against 0.5% too large with Y, La or Lu.", "Our PAW files hold the 4f electrons of Dy in the core, as those of a trivalent ion, so its 4f moments and levels are left out unless a method treats that shell by name."]}, "notes": ["Dy is calculated as trivalent, with its 4f electrons held in the core, so their moment and levels are left out. Its PAW file is pslibrary's, regenerated by Quantum ESPRESSO 7.5's atomic code with an added f projector that was set by agreement with VASP.", "Holding 4f in the core can leave false steps in formation energy against La and Lu, which keep it in the valence. We haven't measured them in PBE+D3. A frozen 4f shell overstates the lanthanides' contraction. In our r²SCAN tests against measured cells, insulators' volumes were typically 2% too large with Pr or Nd and 1 to 2% too small with Dy to Tm, against 0.5% too large with Y, La or Lu."], "values": {"volume_Å3_per_atom": 20.83, "density_g_per_cm3": 6.72, "formation_energy_eV_per_atom": -2.204, "band_gap_eV": 0.65, "least_direct_gap_eV": 0.67, "magnetic_order_without_4f_moments": "none"}, "structure": {"cell": {"a": 7.21, "b": 3.849, "c": 15.014}, "sites": [["Dy", "4c", 0.1402, 0.25, 0.2042], ["Dy", "4c", 0.267, 0.25, 0.9571], ["S", "4c", 0.007, 0.25, 0.3911], ["S", "4c", 0.1498, 0.25, 0.7817], ["S", "4c", 0.3766, 0.25, 0.5672]], "relaxed_in": "PBE+D3", "starting_structure": "a measured one from the Crystallography Open Database", "before_relaxation": {"space_group": "Pnma", "cell": {"a": 7.284, "b": 3.881, "c": 15.143}, "sites": [["Dy", "4c", 0.1406, 0.25, 0.2043], ["Dy", "4c", 0.2669, 0.25, 0.9571], ["S", "4c", 0.0093, 0.25, 0.3921], ["S", "4c", 0.1499, 0.25, 0.7816], ["S", "4c", 0.3754, 0.25, 0.567]]}}, "measured": ["Measured at an unlisted temperature: a = 7.284 Å, b = 3.881 Å and c = 15.143 Å (Meetsma et al., Acta Crystallographica C, 1991; COD 2000171). The relaxed volume is 2.7% smaller. In the measured cell, the relaxed fractional coordinates put every atom within 0.03 Å of its measured place."], "notes_on_the_results": {"notes": ["Relaxed Dy₂S₃: space group Pnma, 20 atoms in the primitive cell, 20.83 Å³ per atom, 6.72 g/cm³", "Neighbours: Dy1 has 8 S at 2.71 to 3.01 Å. Dy2 has 7 S at 2.71 to 2.86 Å. S1 has 5 Dy at 2.71 to 3.01 Å. S2 has 5 Dy (2 at 2.71, 1 at 2.77 and 2 at 2.85 Å). S3 has 5 Dy (2 at 2.74, 2 at 2.82 and 1 at 2.84 Å). The shortest Dy–Dy distance is 3.82 Å.", "Formation energy: −2.204 eV per atom, from hcp Dy (space group P6_3/mmc) and orthorhombic S₈ (space group Fddd).", "Magnetism: no moments survive from a start with parallel spins. Dy's 4f moment is left out, since its 4f electrons are held in the core.", "Band gap (PBE+D3): 0.65 eV, indirect, from a point near k = (0.42, 0, 0) to Γ. The least direct gap is 0.67 eV, at Γ. Here k is in the reciprocal axes of the conventional cell."]}, "run_times": {"this_calculation": ["The learned potential PET-OMat, first guess at the structure, which DFT may not use (20 atoms): 9 s on 4 vCPUs (Intel Xeon).", "Our DFT code, PBE+D3 single point, 3 runs (20 atoms): from 20 s (96 k-points) to 41 s (24 k-points, spin-polarised) on 4 vCPUs (Intel Xeon), summing to 84 s.", "Our DFT code, PBE+D3 relaxation (20 atoms, 40 k-points, 5 steps): 92 s on 4 vCPUs (Intel Xeon).", "Our DFT code, PBE+D3 single point with band energies (20 atoms, 48 k-points, bands at 84 k-points): 7 s on 16 vCPUs (AMD EPYC).", "Our DFT code, PBE+D3 single point with band energies, 2 runs (20 atoms, 48 k-points): 21 s (bands at 9 k-points) and 34 s (bands at 8 k-points) on 4 vCPUs (Intel Xeon).", "s-dftd3, D3 dispersion energies at several volumes (20 atoms): 1 s on 4 vCPUs (AMD EPYC).", "Together these used 18 vCPU-minutes."]}}